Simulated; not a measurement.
{"formula": "Mg6AuSn2", "space_group": "Immm", "property": "relaxed structure and formation energy", "method": {"name": "r²SCAN", "program": "our DFT code", "known_error": "On alloys and other crystals with few anions or none in our tests, it missed measured formation enthalpies by 0.05 eV per atom and volumes by 1.5% on average. Its competing phases and elements may have used any of our builds. Put on one zero, their energies agreed within 0.13 meV per atom in nine of ten, but about one magnetic run in fifty ended in another state."}, "notes": ["A learned potential took the relaxation's first steps, and DFT finished it. No distortion of lower symmetry was looked for, except any that an order of spins or orbitals brings, so the crystal may be unstable against one.", "The values with spin–orbit coupling rest on a further run, with no atom moved. All the others leave it out. In our tests on six compounds, our DFT code and VASP differed by 0.01 eV per atom on average in the coupling's effect on the formation energy.", "The hull is built from a list of measured and predicted phases of these elements, in the same method. Most of those were relaxed by a learned potential and then loosely by DFT, which in a few left the potential's cell as it was.", "In our tests the cohesive energies of 22 transition metals missed by 0.4 eV per atom on average, and a compound carries its elements' errors in proportion.", "The states at the Fermi level are averaged over about 0.1 eV.", "A label such as Mg1 counts that element's sites, in the structure's order.", "The formation energy is relative to hcp Mg, fcc Au and grey Sn.", "Our list of phases has no other structure of this formula, so none was compared.", "r²SCAN puts grey tin, the reference for Sn, about 0.1 eV per atom too far below white tin, the metal (against the real difference in Mehl et al., arXiv:2010.07168). So a metal's formation energy can be about 0.1 eV too high for each Sn atom, as our fit to measured intermetallics also finds, with a wide scatter. That changes its energy above the hull only where elemental Sn is a competing phase."], "structure": {"cell": {"a": 4.686, "b": 6.696, "c": 14.071}, "sites": [["Mg", "4g", 0, 0.2276, 0], ["Mg", "8l", 0, 0.2592, 0.3423], ["Au", "2b", 0, 0.5, 0.5], ["Sn", "4j", 0.5, 0, 0.3332]], "relaxed_in": "r²SCAN", "before_relaxation": {"source": "a calculated one from the Alexandria database", "space_group": "Immm", "cell": {"a": 4.715, "b": 6.734, "c": 14.212}, "sites": [["Mg", "4g", 0, 0.2286, 0], ["Mg", "8l", 0, 0.2599, 0.3426], ["Au", "2b", 0, 0.5, 0.5], ["Sn", "4j", 0.5, 0, 0.3329]]}}, "values": {"formation_energy_eV_per_atom": -0.286, "energy_above_hull_meV_per_atom": 58, "cohesive_energy_eV_per_atom": 2.53, "band_gap_eV": 0.0, "states_at_fermi_level_per_eV_per_atom": 0.41, "unenhanced_sommerfeld_coefficient_mJ_per_K2_per_mol_of_atoms": 0.97, "density_g_per_cm3": 4.36, "volume_Å3_per_atom": 24.53, "magnetic_order": "none", "formation_energy_with_spin_orbit_eV_per_atom": -0.301, "band_gap_with_spin_orbit_eV": 0.0, "states_at_fermi_level_with_spin_orbit_per_eV_per_atom": 0.4, "dimensions_of_bonding": 3, "is_polar": false, "nearest_neighbours_Å": {"Mg–Au": 2.74, "Mg–Sn": 2.92}, "neighbours": {"Mg1": "2 Au at 2.80 Å, 2 Sn at 2.97 Å and 5 Mg (1 at 3.05 and 4 at 3.23 Å)", "Mg2": "1 Au at 2.74 Å, 3 Sn (2 at 2.92 and 1 at 2.95 Å) and 6 Mg at 3.22 to 3.50 Å", "Au": "8 Mg (4 at 2.74 and 4 at 2.80 Å) [cube]", "Sn": "8 Mg (4 at 2.92, 2 at 2.95 and 2 at 2.97 Å) [cube]"}, "lowest_mixture_of_other_formulas": [{"formula": "Mg2Sn", "space_group": "Fm-3m", "share_of_atoms": 0.667, "formation_energy_eV_per_atom": -0.26, "structure_is_from": "the Materials Project"}, {"formula": "Mg2Au", "space_group": "Pnma", "share_of_atoms": 0.333, "formation_energy_eV_per_atom": -0.512}], "energy_above_that_mixture_meV_per_atom": 58}, "notes_on_the_results": {"notes": ["No moments survive from a start with parallel spins."]}, "run_times": {"relaxation_and_ground_state": ["The learned potential PET-MAD, first guess at the structure, which DFT may not use (9 atoms): 14 s on 4 vCPUs (AMD EPYC).", "Our DFT code, r²SCAN single point, 4 runs (9 atoms): from 8 s (144 k-points, light settings) to 17 s (48 k-points, spin-polarised) on 4 vCPUs (AMD EPYC), summing to 54 s.", "Our DFT code, r²SCAN relaxation, 2 runs (9 atoms): 11 s (200 k-points, 5 steps) and 23 s (432 k-points, 6 steps) on 16 vCPUs (AMD EPYC).", "Our DFT code, r²SCAN single point with band energies (9 atoms, 192 k-points, bands at 175 k-points): 11 s on 16 vCPUs (AMD EPYC).", "Our DFT code, r²SCAN single point with density of states (9 atoms, 72 k-points, 576-point k-mesh for the density of states): 15 s on 4 vCPUs (AMD EPYC).", "Our DFT code, r²SCAN+SOC single point with density of states (9 atoms, 72 k-points, 576-point k-mesh for the density of states): 12 s on 16 vCPUs (AMD EPYC).", "Together these used 21 vCPU-minutes."]}}